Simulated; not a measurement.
{"formula": "SrCaMnNbO6", "space_group": "I-4m2", "property": "band gap", "method": {"name": "HSE06, without phonons or spin–orbit coupling", "program": "dft", "known_error": "In our tests on 44 magnetic insulators of 3d metals, HSE06 missed the measured gap, mostly an edge of absorption, by 0.7 eV on average, and was usually too wide."}, "notes": ["Whether the gap is direct is judged in the zone of the magnetic cell, which is twice as large as the crystal's primitive cell and folds its bands.", "The remaining notes are on the crystal's structure and ground state.", "r²SCAN+U can choose the wrong magnetic order, or give one to a crystal that really has none.", "With a U, an order of the d orbitals can distort a crystal far more than it really does."], "structure": {"cell": {"a": 5.473, "c": 8.236}, "sites": [["Sr", "2a", 0, 0, 0], ["Ca", "2b", 0, 0, 0.5], ["Mn", "2c", 0, 0.5, 0.25], ["Nb", "2d", 0, 0.5, 0.75], ["O", "4f", 0, 0.5, 0.512], ["O", "8h", 0.2457, 0.7457, 0.25]], "relaxed_in": "r²SCAN+U (U = 1.7 eV on Mn)", "starting_structure": "a calculated one from the Materials Project"}, "values": {"band_gap_eV": 2.34, "gap_type": "indirect", "least_direct_gap_eV": 2.75, "sizes_of_the_largest_moments_within_atomic_spheres_μB": {"Mn": 3.26}}, "ground_state": {"method": "r²SCAN+U", "program": "dft", "energy_above_hull_meV_per_atom": 60, "band_gap_eV": 0.77, "magnetic_order": "antiferromagnetic"}, "notes_on_the_results": {"notes": ["The remaining notes are on the crystal's structure and ground state.", "The crystal's relaxation began in space group F-43m with 10 atoms in the primitive cell, and didn't keep that symmetry.", "Another structure of this formula, one from the Materials Project in space group Cm, lies 41 meV per atom below the crystal."]}, "run_times": {"this_property": ["HSE06 single point (20 atoms, 32 k-points, spin-polarised): 39 s on 16 vCPUs (AMD EPYC)."]}}